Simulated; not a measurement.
{"formula": "Ba2SnOF6", "space_group": "Cc", "property": "Pockels effect", "method": {"name": "r²SCAN perturbation theory for χ⁽²⁾, the Raman tensors, the Born charges and the vibrations at Γ, in a clamped cell at 0 K and at low optical frequency", "program": "The DFT code, with our own scripts for combining those by Veithen, Gonze and Ghosez's formula", "known_error": "In our tests on ten bulk crystals with gaps over 1.5 eV in r²SCAN, a main entry was typically 16% from the measured one and 0.6 to 1.3 times it, but three or four times off against films of AlN and GaN, and other entries were rougher."}, "notes": ["r is in Voigt's notation, with x along a, y along b and z normal to both. Symmetry gives the entries that aren't listed, and all change sign in the inverted crystal.", "Each largest value is over all polarisations of the light and directions of the field. The field's sense, which isn't given, is the one that makes r positive, and its parts' signs follow that.", "A field E changes the refractive index n by −n³rE/2.", "The electrons' and the ions' parts are given for the six largest entries only.", "Where a cation has a lone pair, as Pb, Bi and Sn can, r²SCAN can greatly overstate the polar distortion, as it did in PbTiO₃ and Sn₂P₂S₆.", "The values leave out spin–orbit coupling.", "The remaining notes are on the crystal's structure and ground state.", "The gap of a halide in r²SCAN is typically 25 to 35% too narrow, by our tests."], "structure": {"cell": {"a": 11.584, "b": 9.526, "c": 7.206, "beta": 126.39}, "sites": [["Ba", "4a", 0, 0.1172, 0], ["Ba", "4a", 0.2077, 0.3252, 0.6569], ["Sn", "4a", 0.3835, 0.0018, 0.5587], ["O", "4a", 0.3818, 0.0805, 0.8071], ["F", "4a", 0.0113, 0.1416, 0.379], ["F", "4a", 0.0715, 0.4003, 0.1879], ["F", "4a", 0.1883, 0.0905, 0.8976], ["F", "4a", 0.2838, 0.1834, 0.3826], ["F", "4a", 0.3218, 0.4603, 0.0492], ["F", "4a", 0.4918, 0.1723, 0.2355]], "relaxed_in": "r²SCAN", "starting_structure": "a guess, made by putting other elements into another crystal's structure, and relaxing or resizing it with learned potentials"}, "values": {"largest_r_pm_per_V": 1.04, "largest_n3r_pm_per_V": 4.34, "largest_n3r_over_the_permittivity_along_the_field_pm_per_V": 0.41, "of_the_largest_r": {"light_polarised": "at θ = 16° from z and φ = 180° from x", "field": "at θ = 76° from z and φ = 0° from x", "electrons_part_pm_per_V": 0.13, "ions_part_pm_per_V": 0.91, "clamped_permittivity_along_the_field": 11.0, "vibrations_that_give_most": [{"frequency_cm-1": 86, "part_pm_per_V": 0.4, "kinetic_energy": "69% on Ba, 17% on Sn and 12% on F"}, {"frequency_cm-1": 93, "part_pm_per_V": 0.3, "kinetic_energy": "78% on Ba and 17% on F"}]}, "of_the_largest_n3r_over_the_permittivity": {"light_polarised": "at θ = 25° from z and φ = 180° from x", "field": "at θ = 82° from z and φ = 180° from x", "refractive_index": 1.612, "r_pm_per_V": 0.99, "electrons_part_pm_per_V": 0.15, "ions_part_pm_per_V": 0.84, "clamped_permittivity_along_the_field": 10.1, "vibrations_that_give_most": [{"frequency_cm-1": 193, "part_pm_per_V": 0.44, "kinetic_energy": "85% on F"}, {"frequency_cm-1": 93, "part_pm_per_V": 0.28, "kinetic_energy": "78% on Ba and 17% on F"}]}, "r_pm_per_V": {"r31": 0.87, "r62": -0.76, "r21": -0.67, "r23": 0.46, "r33": 0.44, "r51": -0.4, "r13": -0.4, "r42": 0.28, "r53": 0.25, "r11": -0.05}, "electrons_parts_pm_per_V": {"r31": 0.13, "r62": -0.24, "r21": -0.24, "r23": 0.12, "r33": 0.03, "r51": -0.06}, "ions_parts_pm_per_V": {"r31": 0.74, "r62": -0.52, "r21": -0.43, "r23": 0.34, "r33": 0.41, "r51": -0.34}, "refractive_indices_for_light_polarised": {"at θ = 56° from z and φ = 0° from x": 1.568, "along b": 1.579, "at θ = 34° from z and φ = 180° from x": 1.613}}, "ground_state": {"method": "r²SCAN", "program": "dft", "energy_above_hull_meV_per_atom": 4, "magnetic_order": "none"}, "notes_on_the_results": {"notes": ["The electrons' response keeps r²SCAN's own gap, which is about 4.9 eV on its k-mesh, though a mesh can miss the band edges. The cell is clamped, as above its acoustic resonances, so the part that a piezoelectric strain adds is left out.", "The product n³r is largest for about the same light and field as r."]}, "run_times": {"this_property": ["r²SCAN DFPT Raman tensors and χ⁽²⁾ with their ground state (20 atoms, 3×3×3 k-mesh, further k-points of its own for the field's response): 87 s on 16 vCPUs (Intel Xeon).", "r²SCAN DFPT Γ-point phonons, permittivity and Born charges with their ground state (20 atoms, 32 k-points, further k-points of its own for the field's response): 51 s on 16 vCPUs (AMD EPYC).", "Together these used 37 vCPU-minutes."]}}